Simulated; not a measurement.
{"formula": "Ca2Rh5Ga4", "space_group": "Fmmm", "property": "optical response and colour of a metal", "method": {"name": "r²SCAN", "program": "dft", "known_error": "In our tests on 21 metals, its reflectance near 633 nm missed the measured one by 4 percentage points in the median, but by 19 to 28 in copper, TiN and AuAl₂, and in an earlier test by 38 in VN."}, "notes": ["The spectrum is that of independent particles, without local fields or spin–orbit coupling. The free electrons' damping isn't calculated, but taken as 0.1 eV. The transitions between bands are smeared by 0.1 eV, and their lifetimes, which would smooth peaks and dips, are left out.", "A reflectance is a flat surface's at normal incidence, and the colour is that of its mirror reflection in daylight. They and ε are means over polarisations. The film is free-standing and has that mean ε, and the sunlight is AM1.5G. The sphere is far smaller than the wavelength, and a value for a range is a mean over photon energy.", "The lowest plasmon is taken as the first energy at which ε₁ rises through zero with an ε₂ under 2, or under 5 if that zero is sharp. The strongest peak of energy loss can lie far higher. Over 8 eV ε₁ often grazes zero, so the plasmon can be many eV wide, and another zero could have counted. Its energy hasn't been tested against measurement."], "values": {"unscreened_plasma_energy_of_free_electrons_eV": 3.01, "least_unscreened_plasma_energy_over_polarisations_eV": 2.14, "polarisation_of_plasmon_and_onset": "along c", "lowest_plasmon_eV": 12.12, "interband_onset_eV": null, "reflectance_percent": {"450 nm": 48, "550 nm": 53, "633 nm": 56, "650 nm": 58}, "permittivity_at_633_nm": {"ε1": -4.5, "ε2": 12}, "interband_ε2": {"0.5 eV": 106, "0.75 eV": 52, "1 eV": 38, "1.25 eV": 29, "1.5 eV": 19, "2 eV": 12, "3 eV": 8.8, "5 eV": 4.9}, "plasmonic_quality_−ε1/ε2_at_633_nm": 0.37, "colour_CIELAB": {"L*": 78, "a*": 0, "b*": 5, "C*": 5}, "sunlight_absorbed_by_an_opaque_piece_percent": 40, "daylight_through_a_10_nm_film_percent": 35, "width_of_hyperbolic_range_eV": 0.0, "absorption_of_a_small_sphere_in_water_um2_per_um3": {"400 to 700 nm": 22, "700 to 1350 nm": 4.9}, "mean_interband_ε2_from_800_to_2500_nm": 44}, "structure": {"cell": {"a": 5.757, "b": 9.699, "c": 14.327}, "sites": [["Ca", "8i", 0, 0, 0.3734], ["Rh", "4a", 0, 0, 0], ["Rh", "8e", 0.25, 0.25, 0], ["Rh", "8f", 0.25, 0.25, 0.25], ["Ga", "16m", 0, 0.1581, 0.1309]], "relaxed_in": "r²SCAN", "starting_structure": "a calculated one from the Alexandria database"}, "ground_state": {"method": "r²SCAN", "program": "dft", "energy_above_hull_meV_per_atom": 54, "magnetic_order": "none"}, "notes_on_the_results": {"notes": ["The free electrons' plasma energy is 3.01 eV (2.6 along a, 2.1 along b and 4.0 along c). The plasmon is given for light polarised along c, where the crystal conducts best. That polarisation's ε₁ first rises through zero at 7.14 eV, but with an ε₂ of 3.5 that is too damped to count as a plasmon. With such a loss a zero counts only if its width is under a fifth of its energy, and this one's width is 5.12 eV. The lowest zero that is sharp, or has little loss, is the plasmon at 12.12 eV.", "For light polarised along c, the ε₂ of the transitions between bands is already over 1 at 0.3 eV, the lowest energy that is looked at, so no onset is given. A clear window, in which it stays under 1 just above the plasmon, is looked for only where the plasmon lies under 5 eV.", "At 633 nm, by axis, ε is 0.27 + 14i along a, −1.4 + 12i along b and −12 + 10i along c. Depending on the polarisation, it reflects 48% along a, 48% along b and 73% along c, a contrast of 25 points.", "The absorption of a small sphere of it in water has no strong, clear peak between 0.5 and 5 eV, but rises to 76 μm² per μm³ by 5 eV. The sphere's plasmon needs ε₁ near −3.5 and a small ε₂.", "From 3.49 eV to 7.14 eV, ε₁ is negative for one polarisation and positive for another, and that is the widest of several such stretches. But to count as hyperbolic it has to be larger in size than ε₂ in both, and no such range is 0.05 eV wide. Within that stretch it comes nearest at 4.04 eV, where ε is 0.63 + 6.9i along a, 1.8 + 6.1i along b and −2.1 + 5.9i along c."]}, "run_times": {"this_property": ["r²SCAN single point with independent-particle optics (11 atoms, 300 k-points, 150-point k-mesh for the optics, 174 bands, k·p interpolation between the k-points): 2.5 min on 4 vCPUs (AMD EPYC)."]}}